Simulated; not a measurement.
{"formula": "Ag2PdCr2S6", "space_group": "C2/m", "property": "lattice thermal conductivity", "of": {"temperature_K": 300}, "method": {"name": "the phonons' Boltzmann equation with three-phonon, four-phonon and isotope scattering but none by spins, and wave-like tunnelling between branches, on forces from r²SCAN", "program": "The DFT code, phono3py 4.13 and FourPhonon 1.3, with our own scripts for the force constants", "known_error": "In our test of r²SCAN near 300 K on 44 crystals that are bonded in three dimensions, it lay typically 13% above single crystals' measured values and 50% above polycrystals', and one in ten was off by a factor of 2. None of those was a metal or a magnet, or held hydrogen."}, "notes": ["The crystal is taken as perfectly ordered, and any mixing of its elements on one kind of site, as in a solid solution, would usually lower the conductivity, and greatly if their masses differ widely.", "The conductivity is a mean over directions, for the perfect lattice as it is at 0 K, whether or not that survives to this temperature.", "The force constants were fitted to the forces in 64 randomly displaced supercells, with Born charges found by perturbation theory with PBEsol+U, on the crystal as relaxed in that, with a U of 2.8 eV on Cr.", "The forces are those of the antiferromagnetic state that was calculated, at 0 K. Heat that the spins carry is left out, and so is their scattering of phonons. That scattering would lower the lattice's part, above all where the spins are disordered. In our test at 300 K, MnF₂, MnO and MnTe, and NiO and Fe₂O₃ with a U, came out at 0.7 to 1.4 times their measured conductivities, but Cr₂O₃ at 3.4 times.", "The strongest bonds set the cubic forces' share, which says little of a loosely held atom.", "The carriers' medians are weighted by the heat that each mode carries, and that of the free path needn't be the product of the other two. These medians follow whichever modes still carry the heat, so more scattering can raise them.", "Branches are counted from the lowest at each wavevector.", "The phonons' mesh has 810 wavevectors, and a listed mode's share of the heat is that of all its equivalent wavevectors together. The modes nearest Γ also stand for the longer waves that the mesh misses, so their shares, and those of the lowest frequencies, depend on the mesh. The four-phonon rates are sampled at random, so the lifetime and share of a mode that is scattered mostly that way can be far off.", "Tunnelling between branches is in the conductivity, and is left out of the shares of the heat and of the medians.", "An element's sites are numbered in the order in which the structure lists them.", "The heat capacity and the diffusivity too are the vibrations' alone.", "Wavevectors q are in the reciprocal axes of the conventional cell.", "The remaining notes are on the crystal's structure and ground state.", "r²SCAN can choose the wrong magnetic order, or give one to a crystal that really has none."], "caution": "Some of these results are doubtful; see the notes after them.", "values": {"conductivity_W_per_m_K": 5.5, "conductivity_by_axis_W_per_m_K": {"a": 6.1, "b": 5.6, "c": 4.5}, "principal_conductivities_W_per_m_K": [3.9, 5.6, 7.0], "isotopically_pure_conductivity_W_per_m_K": 5.6, "conductivity_in_100_nm_grains_W_per_m_K": 4.2, "conductivity_by_axis_within_one_100_nm_grain_W_per_m_K": {"a": 4.8, "b": 4.5, "c": 3.1}, "frequency_below_which_heat_is_carried_in_100_nm_grains_cm-1": {"50%": 96, "90%": 175}, "percent_of_heat_by_the_lowest_three_branches_in_100_nm_grains": 11, "lattice_thermal_diffusivity_mm2_per_s": 3.0, "isochoric_heat_capacity_MJ_per_m3_K": 1.81, "heat_carriers": {"median_free_path_nm": 20, "median_speed_km_per_s": 2.6, "median_lifetime_ps": 7.8, "percent_of_heat_capacity_that_carries_half_the_heat": 3.9}, "frequency_below_which_heat_is_carried_cm-1": {"50%": 88, "90%": 165}, "percent_of_heat_by_frequency_cm-1": {"0 to 20": 12, "20 to 40": 12, "40 to 60": 5, "60 to 80": 12, "80 to 100": 19, "100 to 120": 14, "120 to 140": 7, "140 to 160": 7, "160 to 180": 5, "180 to 200": 2, "over 200": 5}, "percent_of_heat_by_branch": {"1": 13, "2": 3, "3": 3, "4": 7, "5": 13, "6": 15, "7 to 33": 46}, "modes_that_carry_the_most_heat": [{"branch": 1, "at": "q = (1/9, 0, 0)", "equivalent_wavevectors": 2, "frequency_cm-1": 11, "speed_km_per_s": 4.4, "lifetime_ps": 85, "percent_of_heat": 2.7}, {"branch": 1, "at": "q = (1/9, 1/5, 0)", "equivalent_wavevectors": 4, "frequency_cm-1": 13, "speed_km_per_s": 3.9, "lifetime_ps": 52, "percent_of_heat": 2.2}, {"branch": 4, "at": "q = (0, 1/5, 1/9)", "equivalent_wavevectors": 4, "frequency_cm-1": 33, "speed_km_per_s": 4.4, "lifetime_ps": 34, "percent_of_heat": 1.8}, {"branch": 1, "at": "q = (1/9, 1/5, −1/9)", "equivalent_wavevectors": 4, "frequency_cm-1": 19, "speed_km_per_s": 4.4, "lifetime_ps": 36, "percent_of_heat": 1.8}, {"branch": 1, "at": "q = (1/9, 0, −1/9)", "equivalent_wavevectors": 2, "frequency_cm-1": 17, "speed_km_per_s": 2.4, "lifetime_ps": 160, "percent_of_heat": 1.3}, {"branch": 4, "at": "q = (0, 0, 1/9)", "equivalent_wavevectors": 2, "frequency_cm-1": 30, "speed_km_per_s": 5.8, "lifetime_ps": 24, "percent_of_heat": 1.0}, {"branch": 4, "at": "q = (0, 1/5, 0)", "equivalent_wavevectors": 2, "frequency_cm-1": 27, "speed_km_per_s": 3.1, "lifetime_ps": 56, "percent_of_heat": 0.9}, {"branch": 1, "at": "q = (0, 1/5, 1/9)", "equivalent_wavevectors": 4, "frequency_cm-1": 18, "speed_km_per_s": 2.3, "lifetime_ps": 61, "percent_of_heat": 0.8}], "heat_capacity_weighted_anharmonic_linewidth_percent_of_frequency": 2.9, "that_linewidth_without_four_phonon_scattering_percent": 0.7, "cubic_forces_at_classical_thermal_displacements_percent_of_harmonic": 17, "four_phonon_percent_of_heat_carrying_phonons_scattering": 17, "tunnelling_percent_of_conductivity": 2}, "structure": {"cell": {"a": 6.089, "b": 10.389, "c": 7.16, "beta": 96.99}, "sites": [["Ag", "4g", 0, 0.1507, 0], ["Pd", "2c", 0, 0, 0.5], ["Cr", "4h", 0, 0.3426, 0.5], ["S", "4i", 0.3542, 0, 0.6917], ["S", "8j", 0.1403, 0.1678, 0.3223]], "relaxed_in": "r²SCAN", "starting_structure": "a calculated one from the Alexandria database"}, "ground_state": {"method": "r²SCAN", "program": "dft", "energy_above_hull_meV_per_atom": 52, "magnetic_order": "antiferromagnetic"}, "notes_on_the_results": {"notes": ["The direction of the lowest principal value lies 27° from c.", "The conductivity would be 44% higher without four-phonon scattering, and unchanged in the relaxation-time approximation. The rise without four-phonon scattering is more than those collisions' share suggests, partly since it rests on modes with little other scattering, which are sampled coarsely.", "Our own correction for the longest sound waves, which phono3py's mesh samples poorly, gives 6% of the conductivity.", "The grains' walls are taken to scatter every phonon. The conductivity in grains includes 0.14 W/(m K) of tunnelling, which was calculated again with the walls' scattering added to the modes' widths. The values by axis within one grain include tunnelling.", "By the fitted force constants, the lowest optical mode at Γ is 24 cm⁻¹, moving the atoms mostly along a, with 99% of its kinetic energy on Ag; and the lowest mode of the waves that double the cell, at q = (0, 0, 1/2), is 13 cm⁻¹, moving the atoms mostly along a, with 47% of its kinetic energy on S (30% on S2 and 17% on S1), 26% on Pd and 26% on Cr. Under 40 cm⁻¹ the fit can be off by tens of cm⁻¹, and can hide a weak instability. A mode can be low because its atoms are heavy, so these shares needn't show which atom is held most loosely.", "In its harmonic spectrum, by frozen waves, a mode at Γ or on the zone's boundary is too soft, beside the calculation's noise, to be sure of its frequency or that it's real.", "The remaining notes are on the crystal's structure and ground state.", "Without a U, the gap in r²SCAN of a compound with moments on an open d shell can be several times too narrow."]}, "run_times": {"this_property": ["Drawing of randomly displaced supercells: 2 s on 4 vCPUs (AMD EPYC).", "r²SCAN single point, 68 runs (spin-polarised): from 12 s (66 atoms, 4 k-points) to 4.1 min (110 atoms, 9 k-points) on 16 vCPUs, summing to 69 min.", "PBEsol+U single point (22 atoms, 30 k-points, spin-polarised): 34 s on 4 vCPUs (Intel Xeon).", "PBEsol+U single point, 2 runs (22 atoms, 96 k-points, spin-polarised): 23 to 29 s each on 16 vCPUs (Intel Xeon).", "PBEsol+U relaxation (22 atoms, 45 k-points, spin-polarised, 5 steps): 21 s on 16 vCPUs (Intel Xeon).", "PBEsol+U single point with band energies, 3 runs (22 atoms, 96 k-points, spin-polarised): from 29 s (bands at 10 k-points) to 61 s (bands at 105 k-points) on 16 vCPUs, summing to 2.2 min.", "PBEsol+U DFPT permittivity and Born charges with their ground state (22 atoms, 60 k-points, further k-points of its own for the field's response, spin-polarised): 4.9 min on 16 vCPUs (Intel Xeon).", "phono3py and FourPhonon, phonon Boltzmann transport with three-phonon scattering and randomly sampled four-phonon processes, after a fit of force constants to given forces (11 atoms, 810 three-phonon q-points): 5.9 min on 16 vCPUs (AMD EPYC).", "Together these used 22 vCPU-hours."]}}